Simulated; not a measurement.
{"formula": "NaMgGaF6", "space_group": "P-31c", "property": "relaxed structure and formation energy", "method": {"name": "r²SCAN", "program": "dft", "known_error": "On oxides and halides in our tests, it missed measured formation enthalpies by 0.07 eV per atom and volumes by 1% on average. Its competing phases and elements may have used any of our builds. Put on one zero, their energies agreed within 0.13 meV per atom in nine of ten, but about one magnetic run in fifty ended in another state."}, "notes": ["A learned potential took the relaxation's first steps, and DFT finished it. No distortion of lower symmetry was looked for, except any that an order of spins or orbitals brings, so the crystal may be unstable against one.", "The hull is built from a list of measured and predicted phases of these elements, in the same method. Most of those were relaxed by a learned potential and then loosely by DFT, which in a few left the potential's cell as it was.", "The formation energy is relative to bcc Na, hcp Mg, α-Ga and F₂ molecules.", "Our list of phases has no other structure of this formula, so none was compared.", "The gap of a halide in r²SCAN is typically 25 to 35% too narrow, by our tests."], "values": {"formation_energy_eV_per_atom": -3.261, "energy_above_hull_meV_per_atom": 4, "cohesive_energy_eV_per_atom": 4.47, "band_gap_eV": 7.35, "gap_is_direct": false, "least_direct_gap_eV": 7.44, "density_g_per_cm3": 3.47, "volume_Å3_per_atom": 12.28, "magnetic_order": "none", "dimensions_of_bonding": 3, "is_polar": false, "nearest_neighbours_Å": {"Ga–F": 1.9, "Mg–F": 1.99, "Na–F": 2.32}, "neighbours": {"Na": "6 F at 2.32 Å [NaF₆ octahedron]", "Mg": "6 F at 1.99 Å [MgF₆ octahedron, angles 78 to 95°]", "Ga": "6 F at 1.90 Å [GaF₆ octahedron, angles 83 to 93°]", "F": "1 Ga at 1.90 Å, 1 Mg at 1.99 Å and 1 Na at 2.32 Å"}, "shortest_distances_of_other_pairs_Å": {"Mg–Ga": 2.97, "Na–Mg": 3.83, "Na–Ga": 3.83}, "lowest_mixture_of_other_formulas": [{"formula": "NaGaF4", "space_group": "Pbcn", "share_of_atoms": 0.667, "formation_energy_eV_per_atom": -2.979, "structure_is_by_analogy": true}, {"formula": "MgF2", "space_group": "P4_2/mnm", "share_of_atoms": 0.333, "formation_energy_eV_per_atom": -3.835, "structure_is_from": "the Materials Project"}], "energy_above_that_mixture_meV_per_atom": 4}, "structure": {"cell": {"a": 5.147, "c": 9.639}, "sites": [["Na", "2b", 0, 0, 0], ["Mg", "2c", "1/3", "2/3", 0.25], ["Ga", "2d", "2/3", "1/3", 0.25], ["F", "12i", 0.0133, 0.3712, 0.6422]], "relaxed_in": "r²SCAN", "before_relaxation": {"source": "a calculated one from the Alexandria database", "space_group": "P-31c", "cell": {"a": 5.24, "c": 9.833}, "sites": [["Na", "2b", 0, 0, 0], ["Mg", "2c", "1/3", "2/3", 0.25], ["Ga", "2d", "2/3", "1/3", 0.25], ["F", "12i", 0.0126, 0.3723, 0.6428]]}}, "notes_on_the_results": {"notes": ["Through its 6 F, Na shares corners with 6 Mg and 6 Ga. Through its 6 F, Mg shares edges with 3 Ga, and corners with 6 Na. Through its 6 F, Ga shares edges with 3 Mg, and corners with 6 Na.", "No moments survive from a start with parallel spins.", "The band gap is indirect, from a point near k = (0.65, −0.31, 0.45) to Γ. The least direct gap lies at Γ. Here k is in the reciprocal axes of the conventional cell."]}, "run_times": {"relaxation_and_ground_state": ["The learned potential PET-MAD, first guess at the structure, which DFT may not use (18 atoms): 11 s on 4 vCPUs (AMD EPYC).", "r²SCAN single point, 2 runs (18 atoms): 13 s (48 k-points, spin-polarised) and 17 s (196 k-points) on 4 vCPUs (Intel Xeon).", "r²SCAN relaxation (18 atoms, 48 k-points, 6 steps): 20 s on 4 vCPUs (Intel Xeon).", "r²SCAN single point with band energies (18 atoms, 48 k-points, bands at 52 k-points): 7 s on 16 vCPUs (Intel Xeon).", "r²SCAN single point with band energies (18 atoms, 48 k-points, bands at 27 k-points): 13 s on 4 vCPUs (Intel Xeon).", "Together these used 6.8 vCPU-minutes."]}}